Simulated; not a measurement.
{"formula": "PbS", "space_group": "Fm-3m", "property": "a dopant's or impurity's charge states, levels and formation energy", "of": {"defect": "W on Pb's site"}, "series": ["Guests on Pb's site in PbS (Fm-3m)", "W on Pb's site in different crystals"], "results": {"r²SCAN+rVV10": {"method": {"name": "r²SCAN+rVV10 supercell at one k-point, searched from several starting structures in PBEsol, corrected for its size, and set against HSE06's band edges, with the energies of the states that are stable or nearly so from a larger supercell of 128 atoms at four k-points", "program": "VASP 6.6.1 for the supercells and the alignment of the band edges, and our DFT code for the host's permittivities, gap in HSE06 and competing phases, with our own scripts for the search, the relaxations and the size correction", "known_error": "As it's run here, against 33 measured levels of 4d and 5d metals on a site (21 in Si or Ge), this method was 0.18 eV off on average, or 14% of the gap (35% at worst), and mostly too high, where guessing mid-gap is 26% off. Any that it didn't find in the gap (5) count as at its edge. That passed our mark. For impurities of all sorts it missed our pass mark in Ge, since it lacked over a fifth of the levels and it often mistook the change from one guest to another: 29 levels were 24% of the gap off on average, and mostly too high. The tests of the method as it's run here weren't blind: the calculation, and our rules for which values count, were refined after results on those cases had been seen, though nothing was fitted to them. Formation energies were checked only for 8 interstitial 3d metals in Si, and were 0.43 eV (16%) from measured ones on average, and mostly too low.", "formation_energies": "They are VASP's, all lowered by 0.10 eV, which is our DFT code's difference from it on single points at a charge of +3, each with its own elements. That is because VASP's PAW files here are lighter."}, "values": {"host_band_gap_in_HSE06_eV": 0.8, "stable_charges": [4, 3, 2, 1], "further_charges_may_be_stable": true, "transition_levels": [{"charges": "+4/+3", "above_valence_band_eV": 0.38, "below_conduction_band_eV": 0.43}, {"charges": "+3/+2", "above_valence_band_eV": 0.44, "below_conduction_band_eV": 0.37}, {"charges": "+2/+1", "above_valence_band_eV": null, "below_conduction_band_eV": null}], "formation_energy_with_fermi_level_at_valence_band_top_eV": {"+4": 0.41, "+3": 0.78, "+2": 1.22, "+1": null}, "formation_energy_with_fermi_level_in_mid_gap_eV": 1.99, "growth_for_these_energies": {"favours_the_defect": "most", "chemical_potentials_from_elements_at_0_K_eV": {"W": -0.07, "Pb": 0.0}, "in_equilibrium_with": ["elemental Pb", "solid WS₂ from the Materials Project"]}, "unpaired_electrons": {"+4": 0, "+3": 1, "+2": 2}, "capture_of_a_carrier": {"check_of_the_relaxation_energy": {"method": "r²SCAN+rVV10 in VASP, on its own structures, corrected for each cell's size", "in_the_first_supercell_at_one_k_point_eV": 0.16, "in_128_atoms_with_four_k_points_eV": 0.16}, "charge_before": 4, "captures": "electron", "zero_phonon_line_eV": 0.43, "relaxation_energy_eV": 0.16, "mean_phonon_energy_meV": null, "huang_rhys_factor": null, "classical_barrier_to_nonradiative_capture_eV": null, "emission_peak_if_radiative_eV": 0.27, "emission_width_at_300_K_eV": 0.21}}, "bader_charges": {"method": "Bader's partition of r²SCAN+rVV10's density in our DFT code, on VASP's structures and spins, in units of e. They are usually much smaller than formal charges.", "by_the_cell's_charge": {"+4": {"guest": 1.93, "atom_that_it_replaces": 1.06, "nearest_neighbours": [{"element": "S", "count": 6, "mean_charge": -0.93, "in_the_perfect_crystal": -1.06}]}, "+3": {"guest": 1.81, "atom_that_it_replaces": 1.06, "nearest_neighbours": [{"element": "S", "count": 6, "mean_charge": -0.97, "in_the_perfect_crystal": -1.06}]}, "+2": {"guest": 1.68, "atom_that_it_replaces": 1.06, "nearest_neighbours": [{"element": "S", "count": 6, "mean_charge": -1.0, "in_the_perfect_crystal": -1.06}]}}}, "second_code": {"method": "Our DFT code repeated the stable states in r²SCAN+rVV10 as single points on VASP's structures and spins, with its own PAW files and its own energies of the elements. It then searched each for a lower electronic state, with the spin free and the atoms held. The structures, the band edges, any change in a larger supercell and any hydrogen-like estimate are taken from the first calculation, so those aren't checked.", "levels_above_valence_band": {"(+4/+3)": {"VASP_eV": 0.38, "dft_eV": 0.39, "difference_as_percent_of_the_gap": 1.5}, "(+3/+2)": {"VASP_eV": 0.44, "dft_eV": 0.45, "difference_as_percent_of_the_gap": 1.2}}, "formation_energy_from_the_elements_in_mid_gap": {"VASP_eV": 2.02, "dft_eV": 1.92, "difference_as_percent": -5.0}, "search_by_charge": {"+4": "It found no state more than 0.05 eV lower.", "+3": "It found no state more than 0.05 eV lower.", "+2": "It found no state more than 0.05 eV lower."}}, "g0w0": {"method": "Our DFT code ran G₀W₀ from r²SCAN, without spin–orbit coupling, on the host's own cell, with a k-mesh of 4×4×4, and on the defect's closed shells, with the supercell's 54 sites and one k-point. A closed shell's quasiparticle gives the level with the atoms held, and our own code corrects that for the cell's size, taking its charge as a point. VASP's energy of the relaxation that follows is added where an electron leaves, and subtracted where one arrives. A level that takes several electrons at once is the mean of its steps. These levels weren't converged in the cell's size or checked against measurements, and a d or f level can depend strongly on the functional from which G₀W₀ starts.", "host's_gap_eV": 0.96, "levels": {"(+4/+3)": {"r²SCAN+rVV10's_level_as_percent_of_HSE06's_gap": 47, "G₀W₀'s_level_above_its_valence_band_eV": 0.6, "as_percent_of_its_gap": 63, "steps": [{"from_charge": 4, "to_charge": 3, "G₀W₀'s_level_with_the_atoms_held_eV": 0.76, "r²SCAN+rVV10's_relaxation_energy_eV": 0.15}]}}}}, "HSE06": {"method": {"name": "HSE06 supercell at one k-point, with the atoms relaxed from where r²SCAN+rVV10 left them after a search in PBEsol, and corrected for its size, with r²SCAN+rVV10's changes of energy in a larger supercell of 128 atoms at four k-points", "program": "Our DFT code, after the semilocal runs in VASP 6.6.1, with our own scripts for the search, the relaxations and the size correction", "known_error": "As it's run here, against 33 measured levels of 4d and 5d metals on a site (21 in Si or Ge), this method was 0.12 eV off on average, or 10% of the gap (32% at worst), and mostly too high, where guessing mid-gap is 26% off. Any that it didn't find in the gap (6) count as at its edge. That passed our mark. For impurities of all sorts it missed our pass mark in Ge, since it lacked over a fifth of the levels and it often mistook the change from one guest to another: 30 levels were 24% of the gap off on average, and mostly too high. The tests of the method as it's run here weren't blind: the calculation, and our rules for which values count, were refined after results on those cases had been seen, though nothing was fitted to them."}, "values": {"host_band_gap_eV": 0.8, "stable_charges": [4, 3, 2, 1, 0], "further_charges_may_be_stable": true, "transition_levels": [{"charges": "+4/+3", "above_valence_band_eV": 0.23, "below_conduction_band_eV": 0.57}, {"charges": "+3/+2", "above_valence_band_eV": 0.35, "below_conduction_band_eV": 0.46}, {"charges": "+2/+1", "above_valence_band_eV": 0.53, "below_conduction_band_eV": 0.28}, {"charges": "+1/0", "above_valence_band_eV": null, "below_conduction_band_eV": null}], "capture_of_a_carrier": {"check_of_the_relaxation_energy": {"method": "r²SCAN+rVV10 in VASP, on its own structures, corrected for each cell's size", "in_the_first_supercell_at_one_k_point_eV": 0.2, "in_128_atoms_with_four_k_points_eV": 0.19}, "charge_before": 3, "captures": "electron", "zero_phonon_line_eV": 0.46, "relaxation_energy_eV": 0.26, "mean_phonon_energy_meV": 30, "huang_rhys_factor": 8.7, "classical_barrier_to_nonradiative_capture_eV": 0.04, "emission_peak_if_radiative_eV": null, "emission_width_at_300_K_eV": null}}, "second_code": {"method": "For a random sample, VASP repeated this study in HSE06 with its own PAW files, from the same structures of r²SCAN's, which it relaxed. It shares the host's gap, the step from the supercell's k-point to the valence-band top, the permittivity and r²SCAN's changes in a larger supercell. It tried only the spins that r²SCAN had, and made no search for a lower state.", "levels_above_valence_band": {"(+4/+3)": {"dft_eV": 0.23, "VASP_eV": 0.23, "difference_as_percent_of_the_gap": -0.1}, "(+3/+2)": {"dft_eV": 0.35, "VASP_eV": 0.33, "difference_as_percent_of_the_gap": -2.5}}, "differences": "The charges that come out stable in the supercell, before any doubt of them, are +4, +3, +2, +1 in our DFT code, but +4, +3, +2 in VASP.", "formation_energy_from_the_elements_in_mid_gap": {"dft_eV": 1.62, "VASP_eV": 1.77, "difference_as_percent": 9.2}}}, "DD-RSH-CAM": {"method": {"name": "DD-RSH-CAM supercell at one k-point, with the atoms relaxed from where r²SCAN+rVV10 left them after a search in PBEsol, and corrected for its size, with r²SCAN+rVV10's changes of energy in a larger supercell of 128 atoms at four k-points", "program": "Our DFT code, after the semilocal runs in VASP 6.6.1, with our own scripts for the search, the relaxations and the size correction", "known_error": "As it's run here, against 31 measured levels of 4d and 5d metals on a site (21 in Si or Ge), this method was 0.17 eV off on average, or 13% of the gap (32% at worst), and mostly too high, where guessing mid-gap is 25% off. Any that it didn't find in the gap (6) count as at its edge. That passed our mark. It gave no value for 2 more. For impurities of all sorts it missed our pass mark in Ge, since it lacked over a fifth of the levels and it often mistook the change from one guest to another: 30 levels were 23% of the gap off on average, and mostly too high. The tests of the method as it's run here weren't blind: the calculation, and our rules for which values count, were refined after results on those cases had been seen, though nothing was fitted to them."}, "values": {"host_band_gap_eV": 0.59, "stable_charges": [4, 3, 2, 1, 0], "further_charges_may_be_stable": true, "transition_levels": [{"charges": "+4/+3", "above_valence_band_eV": 0.13, "below_conduction_band_eV": 0.45}, {"charges": "+3/+2", "above_valence_band_eV": 0.21, "below_conduction_band_eV": 0.38}, {"charges": "+2/+1", "above_valence_band_eV": 0.36, "below_conduction_band_eV": 0.23, "doubt": "One of its states may have a widely spread carrier, so it is less sure"}, {"charges": "+1/0", "above_valence_band_eV": null, "below_conduction_band_eV": null}]}, "second_code": {"method": "For a random sample, VASP repeated this study in DD-RSH-CAM with its own PAW files, from the same structures of r²SCAN's, which it relaxed. It shares the host's gap, the step from the supercell's k-point to the valence-band top, the permittivity and r²SCAN's changes in a larger supercell. It tried only the spins that r²SCAN had, and made no search for a lower state.", "levels_above_valence_band": {"(+4/+3)": {"dft_eV": 0.14, "VASP_eV": 0.11, "difference_as_percent_of_the_gap": -4.3}, "(+3/+2)": {"dft_eV": 0.21, "VASP_eV": 0.17, "difference_as_percent_of_the_gap": -7.2}}, "differences": "The charges that come out stable in the supercell, before any doubt of them, are +4, +3, +2, +1 in our DFT code, but +4, +3, +2 in VASP."}}}, "agreement": "The functionals r²SCAN+rVV10, HSE06 and DD-RSH-CAM agree that this defect can turn positive (a donor level), but not on its charges: in r²SCAN+rVV10 it is stable at a charge of +4, +3, +2 and +1; in HSE06 and DD-RSH-CAM at +4, +3, +2, +1 and 0. A level counts here however deep it is, and needn't dope the crystal. In r²SCAN+rVV10 a state at a disputed charge isn't counted, so that difference may not be real. Further charges may be stable in each. Of the levels that can be compared, (+4/+3) differs most: r²SCAN+rVV10, HSE06 and DD-RSH-CAM put it 48%, 29% and 22% of the way up their gaps, and differ by 26% of the gap. Levels that aren't settled in r²SCAN+rVV10, HSE06 and DD-RSH-CAM are left out of this comparison, and may differ more. These results aren't independent: the hybrids start from r²SCAN+rVV10's structures and spins, or from each other's, and try no other charge, and r²SCAN+rVV10 takes HSE06's band edges.", "formation_energy_from_the_elements_in_mid_gap": {"about": "The guest comes from its element at 0 K, and any atom that it replaces returns to its own, so no compound limits their chemical potentials. The Fermi level is in the middle of HSE06's gap, and each method has its own lowest charge there. The elements have r²SCAN's structures and magnetic orders in each method, but for weak moments and moves worth under 0.05 eV, and any change that r²SCAN found in a larger supercell is added in each. Unless it's noted otherwise, the r²SCAN and rev-vdW-DF2 values are VASP's, shifted by our DFT code's difference from it on single points in r²SCAN. The HSE06 value comes from the same code and supercells as its levels, with no dispersion forces. The rev-vdW-DF2 value comes from single points in VASP on r²SCAN's structures and spins, at each charge within 0.5 eV of the lowest in r²SCAN. HSE06's and rev-vdW-DF2's formation energies haven't been checked against measurements. The charge in mid-gap is +3 in r²SCAN+rVV10, +2 in HSE06, +4 in rev-vdW-DF2. HSE06's value rests on elemental W, and a hybrid is poorly suited to a metal with partly filled d bands.", "r²SCAN+rVV10": {"program": "VASP, shifted towards our DFT code", "charge": 3, "energy_eV": 1.92}, "HSE06": {"program": "our DFT code", "charge": 2, "energy_eV": 1.62, "by_charge_with_fermi_level_at_valence_band_top_eV": {"+4": 0.24, "+3": 0.47, "+2": 0.82, "+1": 1.35}}, "rev-vdW-DF2": {"program": "VASP, shifted towards our DFT code", "charge": 4, "energy_eV": 1.82}, "agreement": {"on_the_sign": "they agree", "spread_eV": 0.3, "spread_as_percent_of_the_mean_size": 17}}, "explaining_quantities": {"about": "These are for the first supercell, and the charges that came out stable, except those whose energy is only an estimate. Each functional relaxes from the last one's structure, and stops once it's predicted to gain under 8 meV more (16 in r²SCAN, after its first step), so distances may be a few hundredths of an Å off its own minimum, or still the last one's. One k-point can split bonds that should be equal, by as much as 6% for a soft centre in a narrow gap, and so a splitting of that size doesn't show a real distortion. A guest's move off its site may be false too. Orbitals are Kohn–Sham ones at the supercell's one k-point, which misses the band edges, and count from that functional's own valence-band top with no correction for the cell's charge, so they aren't transition levels. The nearest atoms needn't all be bonded.", "host_band_edges_on_r²SCAN+rVV10's_structure_with_the_mean_potentials_aligned": {"r²SCAN+rVV10": {"valence_band_top_eV": 0.0, "conduction_band_bottom_eV": 0.6}, "HSE06": {"valence_band_top_eV": -0.15, "conduction_band_bottom_eV": 0.66}}, "host_static_permittivity_in_r²SCAN_principal_values": [217.1, 217.1, 217.1], "r²SCAN+rVV10": {"moments_and_shares": "within VASP's atomic spheres", "nearest_atoms_of_the_replaced_atom_Å": {"S": [2.97, 2.97, 2.97, 2.97, 2.97, 2.97]}, "by_charge": {"+4": {"nearest_atoms_Å": {"S": [2.4, 2.4, 2.44, 2.45, 2.46, 2.46]}, "guest_off_its_site_Å": 0.01, "largest_move_of_a_host_atom_Å": 0.58, "the_cell's_moment_μB": 0, "highest_filled_orbital": {"eV": -0.53, "percent_on_the_guest": 7}, "lowest_empty_orbital": {"eV": 0.46, "percent_on_the_guest": 67}}, "+3": {"nearest_atoms_Å": {"S": [2.47, 2.47, 2.47, 2.47, 2.48, 2.48]}, "guest_off_its_site_Å": 0.0, "largest_move_of_a_host_atom_Å": 0.51, "the_cell's_moment_μB": 1, "moment_on_the_guest_μB": 0.93, "highest_filled_orbital": {"eV": 0.05, "percent_on_the_guest": 60}, "lowest_empty_orbital": {"eV": 0.44, "percent_on_the_guest": 62}}, "+2": {"nearest_atoms_Å": {"S": [2.49, 2.49, 2.5, 2.5, 2.53, 2.56]}, "guest_off_its_site_Å": 0.04, "largest_move_of_a_host_atom_Å": 0.51, "the_cell's_moment_μB": 2, "moment_on_the_guest_μB": 1.68, "highest_filled_orbital": {"eV": 0.19, "percent_on_the_guest": 55}, "lowest_empty_orbital": {"eV": 0.6, "percent_on_the_guest": 65}}}}, "HSE06": {"moments_and_shares": "Hirshfeld's and Voronoi's, in our DFT code", "nearest_atoms_of_the_replaced_atom_Å": {"S": [2.97, 2.97, 2.97, 2.97, 2.97, 2.97]}, "by_charge": {"+4": {"nearest_atoms_Å": {"S": [2.38, 2.38, 2.43, 2.43, 2.44, 2.44]}, "guest_off_its_site_Å": 0.01, "largest_move_of_a_host_atom_Å": 0.6, "the_cell's_moment_μB": 0, "highest_filled_orbital": {"eV": -0.58, "percent_on_the_guest": 4}, "lowest_empty_orbital": {"eV": 0.83, "percent_on_the_guest": 46}}, "+3": {"nearest_atoms_Å": {"S": [2.44, 2.44, 2.45, 2.45, 2.48, 2.48]}, "guest_off_its_site_Å": 0.0, "largest_move_of_a_host_atom_Å": 0.54, "the_cell's_moment_μB": 1, "moment_on_the_guest_μB": 0.84, "highest_filled_orbital": {"eV": -0.13, "percent_on_the_guest": 35}, "lowest_empty_orbital": {"eV": 0.82, "percent_on_the_guest": 44}}, "+2": {"nearest_atoms_Å": {"S": [2.48, 2.48, 2.48, 2.48, 2.51, 2.53]}, "guest_off_its_site_Å": 0.04, "largest_move_of_a_host_atom_Å": 0.52, "the_cell's_moment_μB": 2, "moment_on_the_guest_μB": 1.55, "highest_filled_orbital": {"eV": 0.02, "percent_on_the_guest": 32}, "lowest_empty_orbital": {"eV": 1.03, "percent_on_the_guest": 44}}, "+1": {"nearest_atoms_Å": {"S": [2.53, 2.54, 2.55, 2.55, 2.57, 2.58]}, "guest_off_its_site_Å": 0.03, "largest_move_of_a_host_atom_Å": 0.46, "the_cell's_moment_μB": 3, "moment_on_the_guest_μB": 2.29, "highest_filled_orbital": {"eV": 0.18, "percent_on_the_guest": 40}, "lowest_empty_orbital": {"eV": 1.18, "percent_on_the_guest": 2}}}}, "DD-RSH-CAM": {"moments_and_shares": "Hirshfeld's and Voronoi's, in our DFT code", "nearest_atoms_of_the_replaced_atom_Å": {"S": [2.97, 2.97, 2.97, 2.97, 2.97, 2.97]}, "by_charge": {"+4": {"nearest_atoms_Å": {"S": [2.38, 2.38, 2.43, 2.43, 2.44, 2.44]}, "guest_off_its_site_Å": 0.01, "largest_move_of_a_host_atom_Å": 0.59, "the_cell's_moment_μB": 0, "highest_filled_orbital": {"eV": -0.62, "percent_on_the_guest": 4}, "lowest_empty_orbital": {"eV": 0.73, "percent_on_the_guest": 44}}, "+3": {"nearest_atoms_Å": {"S": [2.45, 2.46, 2.46, 2.46, 2.47, 2.48]}, "guest_off_its_site_Å": 0.0, "largest_move_of_a_host_atom_Å": 0.52, "the_cell's_moment_μB": 1, "moment_on_the_guest_μB": 0.93, "highest_filled_orbital": {"eV": -0.3, "percent_on_the_guest": 34}, "lowest_empty_orbital": {"eV": 0.63, "percent_on_the_guest": 41}}, "+2": {"nearest_atoms_Å": {"S": [2.48, 2.48, 2.48, 2.48, 2.51, 2.53]}, "guest_off_its_site_Å": 0.04, "largest_move_of_a_host_atom_Å": 0.52, "the_cell's_moment_μB": 2, "moment_on_the_guest_μB": 1.59, "highest_filled_orbital": {"eV": -0.11, "percent_on_the_guest": 26}, "lowest_empty_orbital": {"eV": 0.84, "percent_on_the_guest": 42}}, "+1": {"nearest_atoms_Å": {"S": [2.53, 2.54, 2.55, 2.55, 2.57, 2.58]}, "guest_off_its_site_Å": 0.03, "largest_move_of_a_host_atom_Å": 0.46, "the_cell's_moment_μB": 3, "moment_on_the_guest_μB": 2.31, "highest_filled_orbital": {"eV": 0.01, "percent_on_the_guest": 34}, "lowest_empty_orbital": {"eV": 1.0, "percent_on_the_guest": 2}}}}}, "structure": {"host": {"relaxed_in": "r²SCAN+rVV10", "relaxed_by": "our DFT code", "cell": {"a": 5.942}, "sites": [["Pb", "4a", 0, 0, 0], ["S", "4b", 0.5, 0.5, 0.5]], "starting_structure": "a measured one from the Crystallography Open Database"}, "defect_in_r²SCAN+rVV10": {"supercell_vectors_Å": [[8.913, 0.0, -8.913], [0.0, 8.913, -8.913], [8.913, 8.913, 0.0]], "the_16_nearest_atoms_from_the_guest_by_charge_Å": {"+4": [["S", 0.01, -2.4, 0.0], ["S", 0.01, 2.4, -0.01], ["S", -2.44, 0.01, 0.01], ["S", -0.01, 0.0, 2.45], ["S", 0.03, 0.01, -2.46], ["S", 2.46, 0.0, -0.02], ["Pb", -2.98, -2.96, 0.01], ["Pb", 0.02, -2.95, -2.98], ["Pb", -2.97, 0.01, -2.98], ["Pb", 0.0, 2.96, 2.99], ["Pb", 0.01, -2.96, 2.99], ["Pb", 3.0, 2.96, -0.01], ["Pb", 2.98, 0.0, 2.98], ["Pb", 3.0, -2.96, 0.0], ["Pb", -2.99, 2.97, 0.0], ["Pb", 0.01, 2.97, -3.0]], "+3": [["S", -0.01, -2.47, -0.01], ["S", -2.47, 0.0, 0.01], ["S", 0.01, 2.47, 0.01], ["S", 2.47, 0.0, -0.01], ["S", -0.01, 0.0, 2.48], ["S", 0.01, 0.0, -2.48], ["Pb", 0.01, -2.96, -2.95], ["Pb", -0.01, 2.96, 2.96], ["Pb", 2.96, 2.96, -0.01], ["Pb", -2.96, -2.97, 0.02], ["Pb", 0.0, 2.97, -2.96], ["Pb", -2.97, 2.97, 0.0], ["Pb", 2.97, -2.97, 0.0], ["Pb", -2.97, 0.0, -2.97], ["Pb", -0.01, -2.97, 2.97], ["Pb", 2.97, 0.0, 2.98]], "+2": [["S", -0.02, -0.01, 2.49], ["S", 2.49, -0.01, -0.02], ["S", -2.5, -0.01, 0.02], ["S", 0.01, -0.01, -2.5], ["S", 0.0, 2.53, 0.0], ["S", -0.02, -2.56, -0.02], ["Pb", 0.06, -2.94, -2.89], ["Pb", -2.89, -2.94, 0.05], ["Pb", -2.92, 0.03, -2.92], ["Pb", -2.89, 3.01, 0.05], ["Pb", 0.05, 3.01, -2.89], ["Pb", 0.05, -2.94, 3.01], ["Pb", 3.01, -2.94, 0.05], ["Pb", -2.94, 0.03, 3.02], ["Pb", 3.02, 0.03, -2.95], ["Pb", 0.05, 3.01, 2.98]]}}}, "notes": {"on all the methods": ["Charges from +4 to 0 were calculated, in a supercell of 54 atoms whose images lie 12.6 Å apart. There, at one mean-value k-point, away from Γ, VASP relaxed 37 defect structures with PBEsol, and then, with r²SCAN+rVV10, the best at each charge that the defect held. A relaxation stops, often at its first step in the second functional, once it is predicted to gain under 4 meV more in the first or 8 meV in the second (16 after its first step), and that gain is counted. One that runs out of steps may have up to 50 meV left. The size correction (after Kumagai and Oba) uses a static permittivity of over 200. Of the structures in PBEsol, 20 began from random distortions, at charges of +4, +3 and +2. Where PBEsol left other forms near the best there, the lowest few were relaxed in r²SCAN+rVV10 too. That stage found no clearly lower state that is counted.", "Only the nearest neighbours are listed, so longer bonds may be left out.", "Every value leaves out spin–orbit coupling, which in r²SCAN+rVV10 narrows the host's gap by 0.48 eV (82%). It is strong in the 5d shell of W, so any level or spin that involves that shell is less sure.", "The host was relaxed with its symmetry kept. On a coarser k-mesh that both codes took, VASP's gap with the supercell's PAW files differs from our DFT code's in HSE06 by +0.011 eV (+1.4%), and in DD-RSH-CAM by +0.051 eV (+8.7%). The conduction-band bottom is set by our DFT code's gap, so depths below it from VASP's cells would change by as much against VASP's own.", "DD-RSH-CAM's share of exact exchange comes from the electronic permittivity in r²SCAN, and wasn't made self-consistent. Fitted to the screening in the random-phase approximation on r²SCAN's bands, its inverse range is 1.22 Å⁻¹.", "Spin–orbit coupling closes the host's gap in r²SCAN, or nearly does, and may invert its bands, so that gap's change may understate how far the edges move.", "The search can still miss a lower structure. In 91 settled defects of a random sample, twelve further random starting structures at each charge that they held lowered the least energy at some Fermi level by over 0.1 eV in 11, in r²SCAN's first supercell. The median of those falls was 0.4 eV (17% of the gap), and the largest 1.9 eV. Counting unstable charges too, 27 of 424 states fell by over 0.1 eV. This record's values include no such further random structures.", "To scale any error here, 0.1 eV is 12% of this crystal's gap in HSE06. The tests and other runs of ours that the methods' notes cite mostly used earlier builds of the programs."], "on r²SCAN+rVV10": ["Aligned by the mean electrostatic potential, HSE06's valence-band top lies 0.15 eV below r²SCAN+rVV10's, and its conduction-band bottom 0.06 eV above r²SCAN+rVV10's, whose gap is 0.60 eV with the supercell's settings. Unless it is said below, a deep level stays put while those edges move, so its depth changes by that edge's shift.", "With r²SCAN+rVV10, VASP also relaxed the states that are stable or nearly so in a larger supercell, of 128 atoms whose images lie 16.8 Å apart, and corrected them likewise. That changed their energies by 0.00 eV at +4, 0.00 eV at +3, +0.02 eV at +3 with the electron trapped and +0.05 eV at +2. In that cell they and the perfect crystal were last relaxed with four k-points in place of one, which by itself changed their energies by up to 0.08 eV, except that a state with a trapped or a widely spread carrier kept one, and takes that change from a state without it. The results include those changes, while the structures and the relaxation that follows a capture are the first cell's. Any other charge takes the change of the nearest one that was repeated without a trapped carrier. Counting from the valence-band top, the first cell alone gave (+4/+3) at 0.38 eV; (+3/+2) at 0.39 eV; (+2/+1) not settled; (+1/0) not settled.", "The level (+2/+1) isn't given: a further electron may well be held like the one before it, but this method can't show how deeply. It isn't known whether the defect can turn negative.", "At a charge of +4, it has 6 S at 2.40 to 2.46 Å, where Pb had 6 S at 2.97 Å. At a charge of +3, with one unpaired electron and 86% of the atoms' spin on one W, it has 6 S at 2.47 Å, where Pb had 6 S at 2.97 Å. At a charge of +2, with two unpaired electrons and 86% of the atoms' spin on one W, it has 6 S at 2.49 to 2.56 Å, where Pb had 6 S at 2.97 Å.", "At a charge of +4 the defect can capture an electron from the conduction-band bottom, which frees 0.43 eV. The atoms then move, by 1.9 amu^½ Å in mass-weighted distance, and give 0.16 eV to phonons, so the emission peaks at 0.27 eV. Of that relaxation, 0.08 eV is the correction for the cell's size, mostly for the ions' polarisation beyond it. The motion and its forces are only those within the cell. They relax too little within the cell for the phonons' energy to be told from noise, but by a classical estimate the band is 0.21 eV wide at half its height at 300 K. As it came, that energy is 31 meV, for a Huang–Rhys factor of 5.0, which is only for information. The two states' parabolas cross 0.12 eV up, which is the classical barrier to capture without light. Any error in HSE06's gap passes into these energies. This isn't the light of a transition within W's own d or f shells, which wasn't calculated. With so little relaxation the barrier can't be told from noise either. In our tests of an earlier version of this method in GaN, emission peaks were 0.15 to 0.9 eV too low, or 4 to 26% of its gap.", "Where W has a partly filled d or f shell, its levels are less sure, since r²SCAN misplaces such a shell.", "Whether a charge more negative than +1 is stable isn't known, since that turns on an energy that this method can't give.", "These numbers aren't settled, and are only for information. With the Fermi level at the valence-band top, the formation energy came out at 2.02 eV or less at a charge of +1 and 2.82 eV or less at 0. A bound isn't a run's energy, but that of the next charge with a weakly bound carrier added.", "The charge +3 is stable by only 0.03 eV, which is within this method's error, so it may not be stable at all.", "The chemical potentials rest on energies at 0 K in r²SCAN+rVV10, by our DFT code, of the elements, the host and any competing phases, each relaxed within its symmetry and searched for lower magnetic states in small cells. Those phases were picked from lists of known and predicted crystals by earlier calculations and learned potentials' estimates, so one may have been missed. Unmeasured cells that seem to be only the host with a little of the guest weren't counted."], "on HSE06": ["Our DFT code then relaxed the perfect cell and five of the defect's structures in HSE06, on the same lattice but without dispersion forces. The perfect cell's atoms hardly moved. The valence-band top is the perfect cell's highest level, moved by HSE06's step from its k-point to the true top, and the gap of 0.8 eV is HSE06's by our DFT code.", "At each structure's end our DFT code searched for a lower electronic state, with the net spin free. The atoms were held in that search, so it can miss a state that is lower only once they have moved. At a charge of +1 the state that counts is that search's, with three unpaired electrons, and lies 0.51 eV below the state with one unpaired electron from which the search began, which is part of its gain on relaxing.", "With r²SCAN+rVV10, VASP also relaxed the states that are stable or nearly so in a larger supercell, of 128 atoms whose images lie 16.8 Å apart, and corrected them likewise. That changed their energies by 0.00 eV at +4, 0.00 eV at +3 and +0.05 eV at +2. In that cell they and the perfect crystal were last relaxed with four k-points in place of one, which by itself changed their energies by up to 0.08 eV, except that a state with a trapped or a widely spread carrier kept one, and takes that change from a state without it. HSE06 wasn't run in that cell, and its energies at those charges are given the same changes. Any other charge takes the change of the nearest one that was repeated without a trapped carrier. Where its own electron is spread and not trapped, that state takes the change of the one without it.", "As the Fermi level rises through the gap, the defect's charge goes from +4 to +3, then +2, then +1, then 0. (+4/+3) lies 0.23 eV above the valence-band top and 0.57 eV below the conduction-band bottom. (+3/+2) lies 0.35 eV above the valence-band top and 0.46 eV below the conduction-band bottom. (+2/+1) lies 0.53 eV above the valence-band top and 0.28 eV below the conduction-band bottom. (+1/0) isn't settled: at a charge of 0, a further electron may well be held like the one before it, but this method can't show by how much. It isn't known whether the defect can turn negative.", "Counting from the valence-band top, the study from r²SCAN+rVV10's energies, in the same gap, has (+4/+3) at 0.38 eV; (+3/+2) at 0.44 eV; (+2/+1) not settled; (+1/0) not settled. Not all of that study's levels are settled.", "At a charge of +4, it has 6 S at 2.38 to 2.44 Å, where Pb had 6 S at 2.97 Å. At a charge of +3, with one unpaired electron and 74% of the atoms' spin on one W, it has 6 S at 2.44 to 2.48 Å, where Pb had 6 S at 2.97 Å. At a charge of +2, with two unpaired electrons and 75% of the atoms' spin on one W, it has 6 S at 2.48 to 2.53 Å, where Pb had 6 S at 2.97 Å. At a charge of +1, with three unpaired electrons and 76% of the atoms' spin on one W, it has 6 S at 2.53 to 2.58 Å, where Pb had 6 S at 2.97 Å.", "The defect's own relaxation in HSE06 gained 0.02 eV at +4, 0.00 eV at +3, 0.02 eV at +2 and 0.57 eV at +1.", "At a charge of +3 the defect can capture an electron from the conduction-band bottom, which frees 0.46 eV. The atoms then move, by 3.5 amu^½ Å in mass-weighted distance, and give 0.26 eV to phonons, so the emission peaks at 0.20 eV. Of that relaxation, 0.12 eV is the correction for the cell's size, mostly for the ions' polarisation beyond it. The motion and its forces are only those within the cell. By the forces that set off that motion, the phonons' mean energy is 30 meV, and so the Huang–Rhys factor is 8.7. That makes the band 0.21 eV wide at half its height in the cold, and 0.29 eV at 300 K. The two states' parabolas cross 0.04 eV up, which is the classical barrier to capture without light. Any error in HSE06's gap passes into these energies. Stiff modes rule the phonons' mean energy, so the Huang–Rhys factor is a lower bound. This isn't the light of a transition within W's own d or f shells, which wasn't calculated. By these energies so much of what the capture frees goes to phonons that it would hardly give light, so its peak and width are only for information. This hybrid's light, as it's calculated here, wasn't checked against measurement.", "Where W has a partly filled d or f shell, its levels are less sure, since its starting structures and spins come from semilocal functionals, and a hybrid too can misplace such a shell. That near the valence-band top, and at so high a charge, (+4/+3) may not lie in the gap at all, given the error of the correction for the cell's size.", "The charges +3 and +2 are stable by 0.09 eV at most, which is within this method's error, so they may not all be stable."], "on DD-RSH-CAM": ["Our DFT code then relaxed the perfect cell and five of the defect's structures in DD-RSH-CAM, on the same lattice but without dispersion forces. The perfect cell's atoms hardly moved. The valence-band top is the perfect cell's highest level, moved by DD-RSH-CAM's step from its k-point to the true top, and the gap of 0.6 eV is DD-RSH-CAM's by our DFT code. DD-RSH-CAM's share of exact exchange falls from 100% at short range to 7% at long range, which is the inverse of the crystal's electronic permittivity, and is half way between at 0.4 Å.", "A carrier that is widely spread in r²SCAN isn't shown to be localised in the hybrid. Such an electron's level is less sure, and for interstitial 3d metals in Si has come out too shallow.", "At each structure's end our DFT code searched for a lower electronic state, with the net spin free. The atoms were held in that search, so it can miss a state that is lower only once they have moved. At a charge of +1 the state that counts is that search's, with three unpaired electrons, and lies 0.47 eV below the state with one unpaired electron from which the search began, which is part of its gain on relaxing.", "With r²SCAN+rVV10, VASP also relaxed the states that are stable or nearly so in a larger supercell, of 128 atoms whose images lie 16.8 Å apart, and corrected them likewise. That changed their energies by 0.00 eV at +4, 0.00 eV at +3 and +0.05 eV at +2. In that cell they and the perfect crystal were last relaxed with four k-points in place of one, which by itself changed their energies by up to 0.08 eV, except that a state with a trapped or a widely spread carrier kept one, and takes that change from a state without it. DD-RSH-CAM wasn't run in that cell, and its energies at those charges are given the same changes. Any other charge takes the change of the nearest one that was repeated without a trapped carrier. Where its own electron is spread and not trapped, that state takes the change of the one without it.", "As the Fermi level rises through the gap, the defect's charge goes from +4 to +3, then +2, then +1, then 0. (+4/+3) lies 0.13 eV above the valence-band top and 0.45 eV below the conduction-band bottom. (+3/+2) lies 0.21 eV above the valence-band top and 0.38 eV below the conduction-band bottom. (+2/+1) lies 0.36 eV above the valence-band top and 0.23 eV below the conduction-band bottom. (+1/0) isn't settled: at a charge of 0, a further electron may well be held like the one before it, but this method can't show by how much. It isn't known whether the defect can turn negative.", "Counting from the valence-band top, the study from r²SCAN+rVV10's energies, in HSE06's gap of 0.8 eV, has (+4/+3) at 0.38 eV; (+3/+2) at 0.44 eV; (+2/+1) not settled; (+1/0) not settled. That puts (+4/+3) 0.43 eV and (+3/+2) 0.37 eV below HSE06's conduction-band bottom. Not all of that study's levels are settled.", "At a charge of +4, it has 6 S at 2.38 to 2.44 Å, where Pb had 6 S at 2.97 Å. At a charge of +3, with one unpaired electron and 77% of the atoms' spin on one W, it has 6 S at 2.46 Å, where Pb had 6 S at 2.97 Å. At a charge of +2, with two unpaired electrons and 76% of the atoms' spin on one W, it has 6 S at 2.48 to 2.53 Å, where Pb had 6 S at 2.97 Å. At a charge of +1, with three unpaired electrons and 77% of the atoms' spin on one W, it has 6 S at 2.53 to 2.58 Å, where Pb had 6 S at 2.97 Å.", "The defect's own relaxation in DD-RSH-CAM gained 0.01 eV at +4, 0.03 eV at +3, 0.02 eV at +2 and 0.54 eV at +1.", "The following capture's numbers are only for information, and aren't settled, since a carrier has a wide orbital, which so small a cell confines. At a charge of +1 the defect can capture a hole from the valence-band top, which frees 0.36 eV. The atoms then move, by 2.5 amu^½ Å in mass-weighted distance, and give 0.27 eV to phonons, so the emission peaks at 0.09 eV. Of that relaxation, 0.11 eV is the correction for the cell's size, mostly for the ions' polarisation beyond it. The motion and its forces are only those within the cell. By the forces that set off that motion, the phonons' mean energy is 28 meV, and so the Huang–Rhys factor is 9.6. That makes the band 0.20 eV wide at half its height in the cold, and 0.29 eV at 300 K. The two states' parabolas cross 0.01 eV up, which is the classical barrier to capture without light. Any error in DD-RSH-CAM's gap passes into these energies.", "Where W has a partly filled d or f shell, its levels are less sure, since its starting structures and spins come from semilocal functionals, and a hybrid too can misplace such a shell. That near the valence-band top, and at so high a charge, (+4/+3) and (+3/+2) may not lie in the gap at all, given the error of the correction for the cell's size.", "The charges +3 and +2 are stable by 0.07 eV at most, which is within this method's error, so they may not all be stable."]}, "run_times": ["HSE06 single point, with a search for lower states, in our DFT code, 2 runs (54 atoms): 217 to 870 s each on 8 vCPUs (AMD EPYC).", "HSE06 relaxation, with a search for lower states, in our DFT code, 6 runs (54 atoms): 83 to 2,584 s each on 8 vCPUs (AMD EPYC, Intel Xeon).", "HSE06 band edges of the host in our DFT code (2 atoms): 6 s on 16 vCPUs (AMD EPYC).", "DD-RSH-CAM single point, with a search for lower states, in our DFT code, 2 runs (54 atoms): 267 to 1,262 s each on 8 vCPUs (AMD EPYC).", "DD-RSH-CAM relaxation, with a search for lower states, in our DFT code, 6 runs (54 atoms): 235 to 3,949 s each on 8 vCPUs (AMD EPYC, Intel Xeon).", "DD-RSH-CAM band edges of the host in our DFT code (2 atoms): 12 s on 16 vCPUs (Intel Xeon).", "HSE06 single point of a reference in our DFT code, 2 runs (1 atoms): 13 to 14 s each on 8 vCPUs (AMD EPYC, Intel Xeon).", "r²SCAN+rVV10 single point, with a search for lower states, in our DFT code, 4 runs (54 atoms): 29 to 84 s each on 8 vCPUs (AMD EPYC).", "r²SCAN+rVV10 single point of a reference in our DFT code, 2 runs (1 atoms): 2 to 5 s each on 8 vCPUs (AMD EPYC, Intel Xeon).", "G₀W₀ of the host in our DFT code (2 atoms): 11 s on 16 vCPUs (AMD EPYC).", "G₀W₀ of a doped supercell in our DFT code (54 atoms): 57 s on 16 vCPUs (AMD EPYC)."]}